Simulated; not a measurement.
{"formula": "RuAl2", "space_group": "Fddd", "property": "core-level binding energy in X-ray photoemission", "of": {"line": "Al 2p3/2"}, "method": {"name": "HSE06 without the valence electrons' spin–orbit coupling, with a core electron taken out of one atom in a supercell of 48 atoms, and the valence electrons relaxed (ΔSCF)", "program": "dft", "known_error": "In our tests without moments, this calculation in HSE06 missed 25 measured lines of B to Ti by 0.45 eV on average, mostly on the low side."}, "notes": ["The hole leaves the supercell charged. The DFT code adds 0.12 eV for its periodic images, with the electrons' permittivity of 17.7 to 21.4 that it gives in r²SCAN.", "Counted from the valence band's top, an energy tells as much of that top as of the atom's charge, and a spectrum that is counted from the Fermi level would lie higher.", "The energies are the calculation's own, with no measured line to set their scale. In the supercell, the DFT code's search for a lower state of the electrons was off. Satellites, vibrations and surfaces are left out.", "The remaining notes are on the crystal's structure and ground state.", "In an intermetallic compound, boride, carbide or silicide of a transition metal, the gap in r²SCAN can be too wide as well as too narrow."], "structure": {"origin_choice": 2, "cell": {"a": 4.707, "b": 7.979, "c": 8.783}, "sites": [["Ru", "8a", 0.125, 0.125, 0.125], ["Al", "16f", 0.125, 0.454, 0.125]], "relaxed_in": "r²SCAN", "starting_structure": "a calculated one from the Materials Project"}, "values": {"binding_energy_from_the_valence_band_top_eV": 72.66, "counted_from": "the valence band's top"}, "ground_state": {"method": "r²SCAN", "program": "dft", "energy_above_hull_meV_per_atom": 0, "magnetic_order": "none"}, "notes_on_the_results": {"notes": ["The same calculation in plain r²SCAN gives 74.33 eV. Part of that difference is the core's own, and alike in all of the element's crystals."]}, "run_times": {"this_property": ["HSE06 single point (6 atoms, 128 k-points): 9 s on 16 vCPUs (AMD EPYC).", "r²SCAN DFPT permittivity and Born charges with their ground state (6 atoms, 384 k-points, further k-points of its own for the field's response): 11 s on 16 vCPUs (AMD EPYC).", "pydefect, image-charge correction: 1 s on 4 vCPUs (AMD EPYC).", "HSE06 ΔSCF core-level binding energy from a ground state and a spin-polarised core-hole run (48 atoms, 16 k-points): 13 min on 32 vCPUs (AMD EPYC).", "r²SCAN single point (6 atoms, 128 k-points): 5 s on 4 vCPUs (AMD EPYC).", "r²SCAN ΔSCF core-level binding energy from a ground state and a spin-polarised core-hole run (48 atoms, 16 k-points): 44 s on 16 vCPUs (AMD EPYC).", "Together these used 7.0 vCPU-hours."]}}